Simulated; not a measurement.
{"formula": "Na2TlNpCl6", "space_group": "R3", "property": "magnetic ground state among collinear orders", "method": {"name": "r²SCAN+rVV10", "program": "dft", "known_error": "On compounds of Ce, Yb and the actinides in our tests, it told rightly whether a magnet has a net moment or is an antiferromagnet in 29 of 41, and gave moments to 30 of 43 that have no magnetic order."}, "notes": ["The moments are spins alone, and a site's is that within a sphere whose radius is about 0.4 of its atom's shortest bond.", "The values with spin–orbit coupling rest on a further run, with no atom moved and the spins started along c. All the others leave it out. A small change in an actinide's spin doesn't show that the coupling matters little.", "A partly filled 5f shell has several states in r²SCAN, and a calculation can end in one that is up to 0.1 eV per atom above the lowest, with another gap and another ranking of the magnetic orders.", "The moments on neptunium are the spins alone, without the orbital moment, which opposes the spin and is usually as large or larger. The real moments on neptunium, and their order, may be quite different, or they may vanish.", "r²SCAN puts the filled 5f levels of neptunium too high and the empty ones too low, so the real gap may be much wider than r²SCAN's, as it was by 1.5 to 2 eV in our tests of three dioxides."], "caution": "Some of these results are doubtful; see the notes after them.", "values": {"magnetic_order": "ferromagnetic", "kind_of_order_is_decided_in_this_method": false, "net_moment_μB_per_formula_unit": 4.0, "magnetisation_T": 0.16, "site_moments_μB": {"Np": 3.69}, "with_spin_orbit": {"sizes_of_spin_moments_μB": {"Np": 3.56}, "net_spin_moment_μB_per_formula_unit": 3.88}, "without_it_on_the_same_k_points": {"sizes_of_spin_moments_μB": {"Np": 3.69}, "net_spin_moment_μB_per_formula_unit": 4.0}, "list_of_orders": [{"order": "parallel spins", "energy_meV_per_magnetic_atom": 0}, {"order": "spins opposed in none of the Np–Np pairs at 7.14 Å and all at 7.62 Å", "energy_meV_per_magnetic_atom": 0.3}, {"order": "spins opposed in 2/3 of the Np–Np pairs at 7.14 Å and 2/3 at 7.62 Å", "energy_meV_per_magnetic_atom": 0.3}, {"order": "spins opposed in 2/3 of the Np–Np pairs at 7.14 Å and 1/3 at 7.62 Å", "energy_meV_per_magnetic_atom": 0.4}]}, "structure": {"cell": {"a": 7.143, "c": 19.234}, "sites": [["Na", "3a", 0, 0, 0], ["Na", "3a", 0, 0, 0.4864], ["Tl", "3a", 0, 0, 0.2084], ["Np", "3a", 0, 0, 0.6847], ["Cl", "9b", 0.0124, 0.3461, 0.7518], ["Cl", "9b", 0.0183, 0.5945, 0.2547]], "relaxed_in": "r²SCAN+rVV10", "starting_structure": "a calculated one from the Alexandria database"}, "ground_state": {"method": "r²SCAN+rVV10", "program": "dft", "energy_above_hull_meV_per_atom": 55}, "notes_on_the_results": {"notes": ["By their coarse meshes of k-points, the list's energies can be several meV off.", "The magnetic order is undecided, since the lowest states are too close to rank with confidence. One of them has opposed spins and no net moment, and the values are for another. The spins lie 7.1 Å or more apart and hardly couple, so they would be paramagnetic at all but the lowest temperatures.", "This is the lowest state found from four collinear starts. The list's distances and energies, per Np, are from rougher runs with fewer k-points, on the structure relaxed from parallel spins. With the full k-points, and relaxed only where that promised a gain, the best other state lies 0.1 meV per Np higher."]}}